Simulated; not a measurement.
{"formula": "KClO3", "space_group": "P2_1/m", "property": "relaxed structure and ground state", "method": {"name": "PBEsol", "program": "dft", "in_general": "The crystal is relaxed with density functional theory in a plane-wave PAW code, using PBEsol, a GGA functional, with spin. DFT starts from a learned potential's guess (PET-MAD or PET-OMat) where that lies near the starting structure, and from the starting structure too where the guess goes far. A few collinear magnetic orders are tried wherever a moment survives, and the relaxation keeps the starting symmetry unless such an order lowers it. All this is at 0 K, for perfectly ordered crystals, without zero-point energy, spin–orbit coupling, a Hubbard U or long-range dispersion forces."}, "values": {"volume_Å3_per_atom": 17.4, "density_g_per_cm3": 2.34, "formation_energy_eV_per_atom": -0.835, "band_gap_eV": 5.39, "least_direct_gap_eV": 5.39, "magnetic_order": "none"}, "structure": {"cell": {"a": 4.645, "b": 5.601, "c": 7.081, "beta": 109.14}, "sites": [["K", "2e", 0.1433, 0.25, 0.2928], ["Cl", "2e", 0.4493, 0.25, 0.8226], ["O", "2e", 0.7904, 0.25, 0.887], ["O", "4f", 0.3433, 0.0351, 0.6915]], "relaxed_in": "PBEsol", "starting_structure": "a measured one from the Crystallography Open Database", "before_relaxation": {"space_group": "P2_1/m", "cell": {"a": 4.63, "b": 5.568, "c": 6.968, "beta": 108.37}, "sites": [["K", "2e", 0.1469, 0.25, 0.2914], ["Cl", "2e", 0.4465, 0.25, 0.8255], ["O", "2e", 0.7844, 0.25, 0.8835], ["O", "4f", 0.3399, 0.0361, 0.6943]]}}, "measured": ["Measured at an unlisted temperature: a = 4.630 Å, b = 5.568 Å, c = 6.968 Å and β = 108.37° (Acta Crystallographica B 37, 913, 1981; COD 2106873). The relaxed volume is 2.1% larger. In the measured cell, the relaxed fractional coordinates put every atom within 0.04 Å of its measured place."], "notes_on_the_results": {"notes": ["Relaxed KClO₃: space group P2_1/m, 10 atoms in the primitive cell, 17.40 Å³ per atom, 2.34 g/cm³", "Neighbours: K has 9 O at 2.80 to 3.13 Å. Cl has 3 O at 1.50 Å. O1 has 1 Cl at 1.50 Å and 3 K (1 at 2.80 and 2 at 3.13 Å). O2 has 1 Cl at 1.50 Å and 3 K (1 at 2.80, 1 at 2.84 and 1 at 2.93 Å).", "Formation energy: −0.835 eV per atom, from bcc K (space group Im-3m), Cl₂ molecules and O₂ molecules.", "Magnetism: no moments survive from a start with parallel spins.", "Band gap (PBEsol): 5.39 eV, direct, at a point near k = (0.5, 0.3, −0.5). The valence bands are as high at a point near k = (0.5, 0.2, −0.5), to within 0.01 eV. Here k is in the reciprocal axes of the conventional cell."]}, "run_times": {"this_calculation": ["PBEsol single point, 2 runs (10 atoms): 6 s (48 k-points, spin-polarised) and 6 s (216 k-points) on 4 vCPUs (AMD EPYC).", "PBEsol relaxation (10 atoms, 48 k-points, 9 steps): 10 s on 4 vCPUs (AMD EPYC).", "PBEsol single point with band energies, 3 runs (10 atoms, 48 k-points): from 5 s (bands at 39 k-points) to 10 s (bands at 122 k-points) on 4 vCPUs (AMD EPYC), summing to 20 s.", "Together these used 2.8 vCPU-minutes."]}}